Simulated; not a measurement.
{"formula": "CsK2OsBr8", "space_group": "P2/m", "property": "Bader charges", "method": {"name": "r²SCAN+rVV10, with Bader's analysis of the density", "program": "our DFT code", "known_error": "In our tests on over 100 crystals, our DFT code's and VASP's mean charges of an element differed by 0.01 e in the median, and by about 0.3 e at most, in perchlorates, where our DFT code's match a calculation with all the electrons."}, "notes": ["Sites are numbered by element in the order of the structure's list, and are given only where an element's atoms differ by 0.05 e or more.", "A Bader charge is not an oxidation state: in a salt it's usually smaller, and in an alloy it also counts how the atoms share the space.", "Our own script averages the atoms' charges, and gives any maximum of the density on a bond between two like atoms of a non-metal or metalloid to those atoms.", "Electrons between the atoms, as in an electride, count as an atom's unless the density has a maximum there.", "The values leave out spin–orbit coupling.", "The remaining notes are on the crystal's structure and ground state.", "Without a U, r²SCAN+rVV10 can turn an insulating oxide or halide with moments into a metal.", "The magnetic orders were compared without spin–orbit coupling, which is strong on Os, and can change which is lowest.", "r²SCAN+rVV10 can give a metal moments that are too large, or that the real one lacks, and can choose the wrong order."], "structure": {"cell": {"a": 5.997, "b": 7.016, "c": 9.397, "beta": 107.36}, "sites": [["Cs", "1a", 0, 0, 0], ["K", "2n", 0.3367, 0.5, 0.6852], ["Os", "1c", 0, 0, 0.5], ["Br", "2m", 0.3513, 0, 0.727], ["Br", "2n", 0.2485, 0.5, 0.0051], ["Br", "4o", 0.1711, 0.2489, 0.3757]], "relaxed_in": "r²SCAN+rVV10", "starting_structure": "a calculated one from the Alexandria database"}, "values": {"mean_charges_e": {"Cs": 0.86, "K": 0.85, "Os": 1.14, "Br": -0.46}, "charges_of_unlike_sites_e": {"Br1": -0.49, "Br2": -0.42, "Br3": -0.47}, "mean_basin_volumes_Å3": {"Cs": 38.5, "K": 20.4, "Os": 15.5, "Br": 35.2}}, "ground_state": {"method": "r²SCAN+rVV10", "program": "our DFT code", "energy_above_hull_meV_per_atom": 44, "magnetic_order": "ferrimagnetic", "kind_of_order_is_decided_in_this_method": false}, "notes_on_the_results": {"notes": ["The remaining notes are on the crystal's structure and ground state.", "Spin–orbit coupling takes the ground state's density of states at the Fermi level from 0.13 to 0.05 per eV per atom."]}, "run_times": {"this_property": ["Our DFT code, r²SCAN+rVV10 single point with Bader charges (24 atoms, 120 k-points, spin-polarised): 2.7 min on 16 vCPUs (Intel Xeon)."]}}